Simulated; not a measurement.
{"formula": "K3Cu2Br7", "space_group": "I4/mmm", "property": "relaxed structure and formation energy", "method": {"name": "r²SCAN+U+rVV10 (U = 3 eV on Cu)", "program": "dft", "known_error": "On oxides, oxysalts and halides of mono- and divalent Cu in our tests, each left out of the fit of its elements' energies, it missed measured formation enthalpies by 0.02 eV per atom on average. Its competing phases and elements may have used any of our builds. Put on one zero, their energies agreed within 0.13 meV per atom in nine of ten, but about one magnetic run in fifty ended in another state."}, "notes": ["A learned potential took the relaxation's first steps, and DFT finished it. No distortion of lower symmetry was looked for, except any that an order of spins or orbitals brings, so the crystal may be unstable against one.", "The hull is built from a list of measured and predicted phases of these elements, in the same method. Most of those were relaxed by a learned potential and then loosely by DFT, which in a few left the potential's cell as it was.", "The energies of the metals with a U, and of O₂, F₂ and Cl₂, each have a shift that is fitted to measured formation enthalpies.", "The states at the Fermi level are averaged over about 0.1 eV.", "A label such as K1 counts that element's sites, in the structure's order.", "The formation energy is relative to bcc K, Cu's fitted energy and solid Br₂.", "Our list of phases has no other structure of this formula, so none was compared."], "caution": "Some of these results are doubtful; see the notes after them.", "values": {"formation_energy_eV_per_atom": -1.182, "energy_above_hull_meV_per_atom": 36, "band_gap_eV": 0.0, "states_at_fermi_level_per_eV_per_atom": 0.21, "unenhanced_sommerfeld_coefficient_mJ_per_K2_per_mol_of_atoms": 0.5, "density_g_per_cm3": 3.98, "volume_Å3_per_atom": 27.93, "magnetic_order": "none", "dimensions_of_bonding": 3, "is_polar": false, "nearest_neighbours_Å": {"Cu–Br": 2.52, "K–Br": 3.24}, "neighbours": {"K1": "12 Br (8 at 3.51 and 4 at 3.60 Å) [KBr₁₂ cuboctahedron]", "K2": "9 Br (1 at 3.24, 4 at 3.38 and 4 at 3.62 Å)", "Cu": "6 Br (1 at 2.52, 4 at 2.55 and 1 at 2.56 Å) [CuBr₆ octahedron, angles 87 to 93°]", "Br1": "2 Cu at 2.56 Å (180° apart) and 4 K at 3.60 Å", "Br2": "1 Cu at 2.52 Å and 5 K (1 at 3.24 and 4 at 3.62 Å)", "Br3": "2 Cu at 2.55 Å (174° apart) and 4 K (2 at 3.38 and 2 at 3.51 Å)"}, "lowest_mixture_of_other_formulas": [{"formula": "KCuBr3", "space_group": "P2_1/c", "share_of_atoms": 0.833, "formation_energy_eV_per_atom": -1.066, "structure_is_by_analogy": true}, {"formula": "KBr", "space_group": "Fm-3m", "share_of_atoms": 0.167, "formation_energy_eV_per_atom": -1.979, "structure_is_from": "the Materials Project"}], "energy_above_that_mixture_meV_per_atom": 36}, "structure": {"cell": {"a": 5.085, "c": 25.925}, "sites": [["K", "2a", 0, 0, 0], ["K", "4e", 0, 0, 0.1792], ["Cu", "4e", 0, 0, 0.4013], ["Br", "2b", 0, 0, 0.5], ["Br", "4e", 0, 0, 0.3043], ["Br", "8g", 0, 0.5, 0.0933]], "relaxed_in": "r²SCAN+U+rVV10 (U = 3 eV on Cu)", "before_relaxation": {"source": "a calculated one from the Alexandria database", "space_group": "I4/mmm", "cell": {"a": 5.195, "c": 26.444}, "sites": [["K", "2a", 0, 0, 0], ["K", "4e", 0, 0, 0.1793], ["Cu", "4e", 0, 0, 0.4018], ["Br", "2b", 0, 0, 0.5], ["Br", "4e", 0, 0, 0.3059], ["Br", "8g", 0, 0.5, 0.0934]]}}, "notes_on_the_results": {"notes": ["Through its 6 Br, Cu shares corners with 5 Cu (Cu–Br–Cu 174 to 180°). That count leaves out K.", "The relaxed crystal is itself among the listed phases, one from Alexandria.", "No lower state came from starting with parallel or opposed spins.", "Occupations of the d shells' natural orbitals, out of 1 for each spin, with U = 3 eV on Cu: Cu, 1.00 × 3, 0.92, 0.91 in both spins.", "Its electrons could fill whole bands, but these overlap the next by at least 1.59 eV.", "The crystal comes out as a metal with its U, which suits insulators: a U favours moments, and an order of charges or orbitals that would open a gap can be missed."]}, "run_times": {"relaxation_and_ground_state": ["The learned potential PET-MAD, first guess at the structure, which DFT may not use (12 atoms): 11 s on 4 vCPUs (Intel Xeon).", "r²SCAN+U+rVV10 single point, 9 runs (12 atoms): from 9 s (64 k-points, light settings) to 25 s (25 k-points, spin-polarised) on 4 vCPUs, summing to 2.4 min.", "r²SCAN+U+rVV10 single point, 8 runs (24 atoms, spin-polarised, light settings): from 6 s to 21 s (both of those: 32 k-points) on 16 vCPUs, summing to 1.9 min.", "r²SCAN+U+rVV10 relaxation (12 atoms, 100 k-points, 5 steps): 10 s on 16 vCPUs (Intel Xeon).", "r²SCAN+U+rVV10 single point with band energies (12 atoms, 256 k-points, bands at 91 k-points): 19 s on 16 vCPUs (Intel Xeon).", "Together these used 49 vCPU-minutes."]}}